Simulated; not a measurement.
{"formula": "BaBiO2Cl", "space_group": "Cmcm", "property": "phonon spectrum", "method": {"name": "harmonic phonons by finite displacements in r²SCAN", "program": "The DFT code for the forces and phonopy 4.13 for the interpolation, with our own scripts for the force constants and sums", "known_error": "In our tests of r²SCAN on insulators without moments, the highest optical frequency at Γ, without any longitudinal shift, was typically 1.3% from the measured one (91 crystals) and the entropy at 298 K 1.2% (62), with nine in ten within about 6 and 4%, but one soft polar mode was 30% too low."}, "notes": ["The force constants are from frozen waves at 6 distinct wavevectors, on a superlattice that is at least 11 Å across.", "The LO–TO splitting is from Born charges and ε∞ found by perturbation theory with r²SCAN.", "The optical frequencies at Γ are without the shift of the longitudinal modes.", "The sums over the modes are given whether or not the crystal survives to each temperature, and leave out anharmonicity and thermal expansion.", "An instability between the calculated wavevectors could be missed, as could a weak one to a uniform strain.", "The Debye temperature is that of a Debye spectrum with the same mean frequency, and can lie far from the usual one, which rests on the sound waves.", "The dispersion's lines are in the reciprocal axes of the conventional cell, and run from Γ up to the wave that doubles the primitive cell. A point with * is interpolated, which is least sure for the lowest branches, and can make a real mode imaginary. At ζ = 0 the longitudinal modes have their shift for that direction.", "Wavevectors q are in the reciprocal axes of the conventional cell. After ≡ comes the shortest equivalent one.", "The vibrations are calculated without spin–orbit coupling, which can shift them with such heavy atoms.", "The remaining notes are on the crystal's structure and ground state.", "With spin–orbit coupling a gap in r²SCAN is usually too narrow, so it needn't be nearer the real one than the gap without."], "values": {"has_imaginary_modes": false, "highest_frequency_cm-1": 583, "optical_frequencies_at_gamma_cm-1": [78, 80, 88, 92, 93, 97, 105, 108, 111, 115, 120, 133, 136, 163, 175, 177, 227, 252, 303, 326, 373, 389, 405, 434, 478, 535, 563], "highest_longitudinal_frequency_at_gamma_cm-1": 583, "frequencies_at_zone_boundary_cm-1": {"q = (1, 0, 0) ≡ (0, 1, 0)": [25, 29, 51, 77, 81, 81, 85, 97, 100, 101, 107, 111, 123, 133, 134, 143, 171, 175, 176, 228, 252, 303, 326, 373, 405, 418, 434, 478, 541, 580], "q = (1/2, 1/2, 0)": [41, 48, 49, 54, 70, 93, 98, 99, 99, 104, 110, 112, 127, 130, 130, 131, 162, 167, 186, 229, 297, 303, 356, 363, 408, 450, 462, 474, 526, 560], "q = (0, 0, 1/2)": [49, 49, 49, 49, 95, 95, 99, 99, 101, 101, 106, 106, 114, 114, 134, 134, 162, 162, 265, 265, 322, 322, 342, 342, 418, 418, 510, 510, 533, 533], "q = (1, 0, 1/2) ≡ (0, 1, 1/2)": [50, 50, 54, 54, 85, 85, 98, 98, 104, 104, 115, 115, 115, 115, 130, 130, 159, 159, 265, 265, 328, 328, 342, 342, 419, 419, 500, 500, 529, 529], "q = (1/2, 1/2, 1/2)": [59, 59, 65, 65, 77, 77, 88, 88, 95, 95, 105, 105, 129, 129, 132, 132, 164, 164, 293, 293, 304, 304, 389, 389, 447, 447, 466, 466, 520, 520]}, "dispersion_cm-1": {"(ζ, 0, 0)": {"ζ = 0": [0, 0, 0, 78, 80, 92, 93, 97, 102, 105, 108, 111, 115, 120, 136, 160, 163, 175, 177, 227, 252, 303, 326, 389, 405, 434, 478, 479, 535, 563], "ζ = 1/2*": [41, 47, 50, 55, 69, 93, 96, 98, 100, 107, 108, 115, 124, 126, 130, 136, 162, 167, 186, 229, 297, 302, 357, 363, 408, 450, 462, 473, 528, 559], "ζ = 1": [25, 29, 51, 77, 81, 81, 85, 97, 100, 101, 107, 111, 123, 133, 134, 143, 171, 175, 176, 228, 252, 303, 326, 373, 405, 418, 434, 478, 541, 580]}, "(0, ζ, 0)": {"ζ = 0": [0, 0, 0, 78, 80, 87, 92, 93, 97, 106, 111, 115, 120, 133, 136, 154, 163, 175, 177, 227, 252, 303, 326, 373, 405, 422, 434, 478, 535, 583], "ζ = 1/2*": [17, 20, 33, 79, 80, 82, 89, 96, 98, 105, 112, 112, 122, 133, 135, 147, 168, 175, 177, 228, 252, 303, 326, 372, 405, 420, 435, 478, 537, 582], "ζ = 1": [25, 29, 51, 77, 81, 81, 85, 97, 100, 101, 107, 111, 123, 133, 134, 143, 171, 175, 176, 228, 252, 303, 326, 373, 405, 418, 434, 478, 541, 580]}, "(0, 0, ζ)": {"ζ = 0": [0, 0, 0, 79, 80, 87, 92, 93, 97, 105, 108, 111, 115, 133, 136, 136, 163, 175, 177, 231, 252, 326, 373, 389, 405, 434, 478, 490, 535, 563], "ζ = 1/4*": [24, 26, 58, 71, 73, 91, 96, 100, 100, 105, 107, 108, 108, 127, 134, 138, 158, 171, 219, 261, 264, 332, 360, 369, 410, 429, 490, 503, 529, 554], "ζ = 1/2": [49, 49, 49, 49, 95, 95, 99, 99, 101, 101, 106, 106, 114, 114, 134, 134, 162, 162, 265, 265, 322, 322, 342, 342, 418, 418, 510, 510, 533, 533]}}, "density_of_states": {"bin_width_cm-1": 40, "percent_of_modes": [3, 14, 26, 13, 6, 2, 4, 4, 5, 5, 6, 5, 3, 5, 1]}, "mean_frequency_cm-1": 217, "mean_frequency_by_element_cm-1": {"Ba": 100, "Bi": 117, "O": 379, "Cl": 111}, "debye_temperature_of_the_mean_frequency_K": 417, "widest_gap_cm-1": 0, "zero_point_energy_meV_per_atom": 40.4, "vibrational_free_energy_meV_per_atom": {"50 K": 40, "100 K": 35, "200 K": 16, "298 K": -13, "600 K": -143, "1000 K": -373}, "vibrational_entropy_J_per_K_mol_atoms": {"50 K": 4.7, "100 K": 12.4, "200 K": 24.1, "298 K": 32.5, "600 K": 48.7, "1000 K": 61.2}, "isochoric_heat_capacity_J_per_K_mol_atoms": {"50 K": 8.1, "100 K": 14.0, "200 K": 19.7, "298 K": 22.1, "600 K": 24.1, "1000 K": 24.6}, "isochoric_specific_heat_at_298_K_J_per_g_K": 0.267, "mean_on_site_force_constant_N_per_m": {"Ba": 96, "Bi": 263, "O": 149, "Cl": 27}, "rms_displacement_along_one_axis_at_298_K_Å": {"Ba": 0.1, "Bi": 0.094, "O": 0.107, "Cl": 0.144}, "rms_displacement_along_one_axis_at_0_K_Å": {"Ba": 0.038, "Bi": 0.033, "O": 0.059, "Cl": 0.067}, "rms_displacement_by_axis_at_298_K_Å": {"Ba": {"a": 0.099, "b": 0.105, "c": 0.097}, "Bi": {"a": 0.1, "b": 0.098, "c": 0.083}, "O": {"a": 0.097, "b": 0.127, "c": 0.094}, "Cl": {"a": 0.152, "b": 0.149, "c": 0.128}}}, "structure": {"cell": {"a": 5.919, "b": 13.066, "c": 5.712}, "sites": [["Ba", "4c", 0, 0.1186, 0.25], ["Bi", "4c", 0, 0.4244, 0.25], ["O", "8e", 0.2743, 0, 0], ["Cl", "4c", 0, 0.7535, 0.25]], "relaxed_in": "r²SCAN", "starting_structure": "a calculated one from the Materials Project"}, "ground_state": {"method": "r²SCAN", "program": "dft", "energy_above_hull_meV_per_atom": 0, "magnetic_order": "none"}, "notes_on_the_results": {"notes": ["The zone's boundary is listed only where a wave doubles the cell. The softest mode there has 56% of its kinetic energy on Bi and 36% on Ba, and moves the atoms mostly along a.", "The spectrum has no gap wider than 6 cm⁻¹.", "The remaining notes are on the crystal's structure and ground state.", "Without spin–orbit coupling, a wide gap in r²SCAN of an oxide of Bi is typically within about 10% of the measured edge of absorption."]}, "run_times": {"this_property": ["r²SCAN single point, 43 runs: from 12 s (10 atoms, 48 k-points) to 32 s (20 atoms, 24 k-points) on 4 vCPUs (AMD EPYC), summing to 18 min.", "r²SCAN DFPT permittivity and Born charges with their ground state (10 atoms, 48 k-points, further k-points of its own for the field's response): 11 s on 16 vCPUs (AMD EPYC).", "phonopy, phonon spectrum and thermal properties from given force constants (10 atoms): 2 s on 4 vCPUs (AMD EPYC).", "phonopy, phonon density of states from given force constants (10 atoms): 1 s on 4 vCPUs (AMD EPYC).", "phonopy, phonon dispersion from given force constants (10 atoms): 1 s on 4 vCPUs (AMD EPYC).", "Together these used 77 vCPU-minutes."]}}